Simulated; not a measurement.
{"formula": "V4O3F9", "space_group": "P1", "property": "band gap", "method": {"name": "HSE06, without phonons or spin–orbit coupling", "program": "dft", "known_error": "In our tests on seven magnetic oxides of Ti or V, HSE06's gap was 0.9 to 2.2 eV wider than the measured one."}, "notes": ["Whether the gap is direct is judged in the zone of the magnetic cell, which is twice as large as the crystal's primitive cell and folds its bands.", "HSE06 can hold up moments and open a false gap in a compound that is really a metal, as many with one d electron or a mixed valence are.", "The remaining notes are on the crystal's structure and ground state.", "r²SCAN+U can choose the wrong magnetic order, or give one to a crystal that really has none."], "structure": {"cell": {"a": 5.103, "b": 5.292, "c": 17.147, "alpha": 89.13, "beta": 81.73, "gamma": 61.19}, "sites": [["V", "1a", 0, 0, 0], ["V", "1a", 0.0013, 0.4831, 0.5015], ["V", "1a", 0.2232, 0.834, 0.6259], ["V", "1a", 0.2271, 0.3562, 0.1253], ["V", "1a", 0.4476, 0.2574, 0.7469], ["V", "1a", 0.4573, 0.7129, 0.2498], ["V", "1a", 0.69, 0.6351, 0.8768], ["V", "1a", 0.6938, 0.1159, 0.3787], ["O", "1a", 0.1254, 0.1857, 0.0428], ["O", "1a", 0.1312, 0.6708, 0.5423], ["O", "1a", 0.2676, 0.5295, 0.6916], ["O", "1a", 0.329, 0.817, 0.9144], ["O", "1a", 0.3285, 0.5278, 0.2086], ["O", "1a", 0.3334, 0.2973, 0.4172], ["F", "1a", 0.1448, 0.3963, 0.8384], ["F", "1a", 0.1459, 0.891, 0.3391], ["F", "1a", 0.1965, 0.1523, 0.5656], ["F", "1a", 0.2048, 0.6576, 0.0595], ["F", "1a", 0.2467, 0.0586, 0.1929], ["F", "1a", 0.2992, 0.0112, 0.7164], ["F", "1a", 0.6441, 0.6268, 0.5853], ["F", "1a", 0.6448, 0.1261, 0.0835], ["F", "1a", 0.6513, 0.9365, 0.289], ["F", "1a", 0.661, 0.4381, 0.7877], ["F", "1a", 0.7002, 0.9257, 0.8099], ["F", "1a", 0.7083, 0.4141, 0.3141], ["F", "1a", 0.7578, 0.292, 0.9345], ["F", "1a", 0.7642, 0.7692, 0.4336], ["F", "1a", 0.7981, 0.0541, 0.6647], ["F", "1a", 0.8076, 0.5863, 0.1659], ["F", "1a", 0.8261, 0.7684, 0.9578], ["F", "1a", 0.8287, 0.2487, 0.4613]], "relaxed_in": "r²SCAN+U (U = 1 eV on V)", "starting_structure": "a calculated one from the Materials Project"}, "values": {"band_gap_eV": 2.46, "gap_type": "indirect", "least_direct_gap_eV": 2.51, "sizes_of_the_largest_moments_within_atomic_spheres_μB": {"V": 1.43, "O": 0.18}}, "ground_state": {"method": "r²SCAN+U", "program": "dft", "energy_above_hull_meV_per_atom": 1, "band_gap_eV": 1.17, "magnetic_order": "antiferromagnetic"}, "run_times": {"this_property": ["HSE06 single point with band energies (64 atoms, 8 k-points, bands at 4 k-points, spin-polarised): 2.9 min on 32 vCPUs (AMD EPYC)."]}}